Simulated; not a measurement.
{"film": "amorphous In–Ga–Zn oxide (In:Ga:Zn = 3:1:1)", "defect": "a proton", "series": "Protons in whole cells of amorphous In–Ga–Zn oxides, from film to film", "method": "Plane-wave PAW DFT in our DFT code, at the one k-point (¼, ¼, ¼) and at the film's own fixed lattice. r²SCAN found the structures, with the middle of a smooth cutoff at 330 eV in the searches and then at 540 eV. HSE06, DD-PBE0 and HISS are single points at those structures, at 510 eV. DD-PBE0 has 1/ε∞ = 0.26 of exact exchange, by the film's calculated ε∞, and HISS is a double range-separated hybrid. An even number of electrons was relaxed without spin, and then tested for a lower magnetic state in r²SCAN, but not in the hybrids. \"HSE06, relaxed\" has each structure converged again in HSE06. The search alone was at the k-point (½, ½, ½). A site is named by the metals about its O in the perfect film. The proton was relaxed from three starts on every O, and from more on the lower ones, with no anneal of the film. The hydride was relaxed in holes throughout the cell, and again about the lowest. A minimum or a hop wasn't kept if its atoms that move over 0.5 Å are 20 or more, and form a chain across the cell, and so join their own images. A glass can relax for good when it's disturbed. So at low or limiting minima the defect was undone and the film relaxed, and any gain of over 0.05 eV was added back there, and at each minimum that is nearer to that film than to the first. That test can miss a gain, so a low site may still owe some of its depth to one. It can also find a gain that a form hadn't taken, which puts that form too high. At −1, H was also searched throughout the cell as a hydroxyl beside two electrons that metals trap, mostly by drawing two metals together as the O between them made way. That search was at (¼, ¼, ¼), and passed over any form whose undoing left the glass itself lower. Each such form has its own correction for images. It had no hops, so how fast it arises is unknown. The table's energies are r²SCAN single points at 540 eV on the search's structures. An O's lowest minimum may also be one that the search for hops came upon, and the low sites were searched hardest. The cell's lowest were relaxed again at 540 eV. A linear fit of ours, of the hybrids' energies to interatomic distances, then picked any further minima of charge +1 that a hybrid might put under the lowest, and up to three of those were converged too. One was passed over if it lay in another relaxed film, or if its own or a neighbour's undoing showed a gain in r²SCAN, or by that fit one of over half its depth in a hybrid. No value is the fit's. A formation energy has the Fermi level at the same method's conduction edge, with the atoms at rest, counts O from ½O₂ and H from ½H₂, and has Kumagai and Oba's correction for a charge's images, as the mean over the cell's converged structures at that charge. The level is the Fermi level at which the lowest forms that were found at the two charges tie, wherever they lie in the cell. It's counted from that edge, so one in the gap is negative. Lengths, charges and harmonic wavenumbers are r²SCAN's. In, Ga and Zn count as bonded to O within 2.65, 2.35 and 2.5 Å, and to H within 2.45, 2.2 and 2.25. A bond to O is broken or made if it passes that by 0.15 Å on both sides.", "film's_making": "The film is modelled by 8 cubic, periodic and stoichiometric cells of 168 atoms, with no surface and no hydrogen of their own. A learned potential cooled each from a melt, at 10 K/ps from 1,900 to 700 K, at no pressure. r²SCAN relaxed the cells to zero pressure, though a cube keeps a shear stress of about 1 GPa, and aged them: it put a vacancy (neutral, and +2) or a proton at each O, or a hydride beside each metal atom, relaxed, undid that and relaxed again, and kept any form that was over 0.04 eV lower with no O–O or metal–metal bond. A wider search can still find lower ones. A sputtered or ALD film isn't made so, and its structure may differ.", "known_errors": "In six cells of different compositions, r²SCAN's search for the proton went on with more starts at every O and about 70% more hops, which lowered the lowest site in one, by 0.06 eV. An anneal by a learned potential, of 32 ps at up to 900 K, then led to a deeper site in two, by 0.12 and 0.18 eV (9 and 15% of the long-range barrier), or in all six, by up to 0.5, if changes that span the cell count. None of those cells was of lowered density. Some of a site's depth in a hybrid may be a gain of the film's that r²SCAN lacks. The remaining tests were of defects at single sites in such films. Forms in five compositions were relaxed again in cells eight times as large, in r²SCAN at the lower cutoff and with no new search. Some bare vacancies then gave their electrons to the band, and fell by 0.4 to 1.5 eV (30% of r²SCAN's gap or more), so the small cell can hold forms that a film wouldn't. They were all three neutral ones whose filled level lay within 0.3 eV of the conduction edge, three of 13 from there to 0.7, and seven of nine at +1 within 0.6, but none of 13 deeper forms. With electrons kept at the defect, 39 levels moved by 0.05 eV (root mean square; 4% of that gap), and 81 formation energies by 0.06, but 20 others, in which more than five atoms move over 0.5 Å, by 0.18 (15%). At the same structures, 16 r²SCAN levels differed in VASP by 0.04 eV, and 40 formation energies by 0.07 (root mean squares; 3 and 5% of the gap). From each method's conduction edge, 29 levels lay on average 0.57 eV higher in r²SCAN than in the RPA with G₀W₀'s edge, and 0.40 higher in HSE06 (19 and 14% of G₀W₀'s gap). DD-PBE0's and HISS's differed from the RPA's by 2 and 5% of it (root mean squares), though their gaps are 17% wider. Those tests were made before the hydroxyl was searched at −1. With about twice the starts its energy stayed within 0.05 eV at 17 of 24 sites, fell at six, by up to 0.3 eV (about 25% of r²SCAN's gap), and rose at one, by 0.4. A site then also starts from the whole cell's other minima, which lowered about one in eight, by a median of 0.3 eV and up to 1.2. Others may be missed by as much. In cells eight times as large, 20 forms with two electrons trapped beside one H were relaxed again too. Five of the nine whose filled level lay over r²SCAN's conduction edge or within 0.3 eV of it gave them to the band, but none of 11 deeper ones. With their electrons kept, their levels moved by 0.05 eV (root mean square; 3% of r²SCAN's gap). With the hydroxyl, 13 r²SCAN levels differed in VASP by 0.02 eV (2% of the gap), and 11 lay on average 0.57 eV over the RPA's, HSE06's 0.36 over, DD-PBE0's 0.04 under and HISS's 0.06 over (19, 12, 1 and 2% of G₀W₀'s gap). The correction for images puts its whole charge at the H, which by a model of two point charges lowers its level by about 0.02 eV. ", "lab_check": "We found no measured thermodynamic level or formation energy of this defect in an amorphous film, so those and their trends with composition are unchecked. r²SCAN and HSE06 make H a shallow donor in crystalline ZnO, In₂O₃ and β-Ga₂O₃, as H or muonium is observed to be, while DD-PBE0 and HISS put its (+1/−1) level 0.3 eV under β-Ga₂O₃'s conduction edge. In dense amorphous InGaZnO₄ each method makes the lowest H⁺ stabler than the lowest H⁻ up to the conduction edge, in all eight cells, and in HSE06 no neutral atom was stable at any of 58 sites, as measured carriers and muons imply. A hydroxyl beside two trapped electrons, which was searched after that check, is stabler than the cell's lowest H⁺ at the edge in one of them in DD-PBE0 and HISS, and in none in r²SCAN or HSE06. With no bar set, H⁻'s filled level there (at the 50 or so sites where it stood out from the valence band) was on average 27% shallower in HSE06 than a measured state that grows with H but may be OH's, and 3 to 6% deeper in HISS and DD-PBE0. Five of hydrogen's harmonic wavenumbers in crystalline ZnO and In₂O₃ were 5.3% from measured ones in r²SCAN (root mean square, with the stretches' anharmonicity taken out), which just misses our bar of 5%. HSE06's gap of amorphous InGaZnO₄ is 21% under measured ones, and DD-PBE0's and HISS's are 8 to 9% over.", "cell": {"name": "cell 2", "atoms": "In42 Ga14 Zn14 O98", "side_Å": 12.91, "film's_density_g/cm³": 6.27, "defects_per_cm³": "5e+20"}, "table_in_r²SCAN": {"columns": "the O and its metals; and at its lowest minimum, H's distances to that O and to the next in Å, the furthest move of an atom of the film in Å, and the energy. Energies are in eV, over the table's lowest.", "rows": ["70 InGaZn2 0.975 1.94 0.5 0.64", "71 In2Zn2 0.980 2.05 0.5 0.59", "72 In2Zn 0.970 2.20 0.4 0.76", "73 In2GaZn 0.981 1.93 0.9 0.60", "74 In4 1.012 1.65 0.6 1.00", "75 In3Ga 0.976 2.01 0.3 1.22", "76 In3Ga 0.967 2.55 0.8 0.92", "77 In3Zn 0.965 2.67 1.0 0.66", "78 In2Zn2 0.969 2.27 1.0 0.47", "79 In3 0.973 2.02 0.2 0.53", "80 InGa2Zn 0.974 1.93 0.3 1.40", "81 In3Ga 1.001 1.65 0.7 0.88", "82 In3Ga 1.037 1.49 0.4 1.28", "83 In3 0.971 2.24 0.2 0.48", "84 In2GaZn 1.004 1.56 0.7 0.66", "85 In3Zn 0.977 2.25 0.4 0.76", "86 In4 1.012 1.53 1.2 0.39", "87 In3Zn 0.971 2.16 0.5 0.85", "89 In2Ga 0.997 1.75 0.6 0.37", "90 In4 0.977 1.91 1.4 0.53", "91 In3Zn 0.971 2.03 0.6 0.58", "92 In2Ga 0.983 2.06 0.4 0.92", "93 In2Ga 1.040 1.53 0.3 1.13", "94 InGa2 0.993 1.68 0.5 0.59", "95 In2GaZn 1.048 1.47 0.7 0.81", "96 InGaZn2 0.972 2.46 1.0 1.36", "97 In2Ga 1.000 1.85 0.5 0.93", "98 In2GaZn 0.990 1.90 0.6 1.61", "99 In4 0.999 1.72 0.4 0.95", "100 In2Ga 0.971 2.35 0.2 1.20", "101 In2Zn2 0.972 2.32 0.8 0.97", "102 In2GaZn 0.983 1.87 0.8 1.12", "103 In2Zn2 1.029 1.50 1.1 0.88", "104 InGa2 0.989 1.75 1.2 0.91", "105 In4 0.978 2.23 0.6 1.41", "106 In3 0.975 2.18 0.4 0.56", "107 Ga2Zn 0.999 1.79 0.4 1.06", "108 InGa2 0.982 1.70 0.7 1.23", "109 InGa2Zn 0.971 2.27 1.2 1.08", "110 In4 0.976 1.80 0.9 0.87", "111 In3Ga 1.032 1.61 0.4 1.87", "112 In2GaZn 1.000 1.74 0.8 1.59", "113 In3 0.967 2.20 0.3 0.31", "114 InGaZn 0.998 1.75 0.3 0.95", "115 In2Zn 0.984 1.70 0.5 0.31", "116 In3Ga 0.971 2.34 0.8 0.85", "117 InZn3 0.968 2.38 1.4 1.04", "118 In3Ga 0.978 2.30 0.9 1.17", "119 In3 0.989 1.73 0.3 0.21", "120 In3Zn 1.027 1.61 0.6 1.37", "121 In4 0.973 1.93 0.7 1.05", "122 In2GaZn 1.036 1.53 0.6 1.63", "123 In2GaZn 0.967 2.41 0.5 0.70", "124 In2Ga2 0.968 2.42 0.5 0.62", "125 In3Ga 1.027 1.54 0.6 0.94", "126 In2GaZn 1.049 1.44 0.6 0.60", "127 In2Zn2 1.022 1.63 0.6 1.50", "128 In3Ga 0.984 1.95 0.6 1.63", "129 In3Zn 0.997 1.75 0.8 0.53", "130 InGaZn2 0.980 1.91 0.9 1.07", "131 In3Zn 0.968 2.38 0.8 0.62", "132 In2Zn 0.978 2.08 1.7 0.67", "133 In4 0.971 2.40 0.7 0.19", "134 In2GaZn 0.990 1.76 0.6 0.99", "135 In2Ga 0.982 1.89 0.6 1.38", "136 In2GaZn 0.975 1.92 0.7 1.77", "137 In4 0.966 2.50 2.6 0.21", "138 In3Ga 0.984 2.02 0.6 1.07", "139 In2Ga 0.986 2.04 0.4 1.03", "140 In4 0.971 2.06 0.7 0.62", "141 In2Zn 0.966 2.35 0.5 0.54", "142 In2Ga 0.972 2.32 0.8 1.14", "143 InGaZn2 1.001 1.62 1.0 0.73", "144 In4 1.009 1.65 0.3 0.90", "145 In2GaZn 0.978 2.10 1.1 0.67", "146 In2Zn 1.043 1.48 0.5 0.71", "147 InGaZn2 1.007 1.61 0.5 1.24", "148 In3Zn 0.976 2.15 0.5 1.17", "149 In2Ga 0.969 2.17 0.3 0.00", "150 In2GaZn 1.015 1.59 0.3 1.39", "151 In3Ga 0.981 2.08 0.9 1.62", "152 In2Ga 0.996 1.68 0.3 0.49", "153 In2Ga 1.046 1.48 3.7 0.41", "154 In3Ga 1.015 1.60 0.7 1.21", "155 In2Ga2 0.979 2.04 0.5 0.86", "156 In4 0.994 1.63 0.4 1.20", "157 In3Ga 1.003 1.55 0.5 1.40", "158 In4 0.991 1.77 0.4 1.76", "159 In2Zn2 1.008 1.60 0.6 1.07", "160 In3 0.972 2.30 1.1 0.98", "161 InZn2 1.011 1.68 0.6 0.53", "162 In3 1.003 1.70 0.6 0.33", "163 In3Zn 0.983 1.72 0.3 0.87", "164 In4 0.974 1.91 0.5 0.71", "166 InGaZn 1.002 1.65 0.7 0.27", "167 InGaZn 0.989 2.02 1.4 0.74"], "mean_eV": 0.9, "standard_deviation_eV": 0.4, "mean_by_metals_eV": {"In3": "0.49 at 7 sites", "In2Zn": "0.60 at 5 sites", "InGaZn": "0.65 at 3 sites", "In2Ga": "0.82 at 11 sites", "In3Zn": "0.82 at 9 sites", "In4": "0.84 at 14 sites", "InGa2": "0.91 at 3 sites", "In2Zn2": "0.91 at 6 sites", "InGaZn2": "1.01 at 5 sites", "In2GaZn": "1.09 at 13 sites", "In3Ga": "1.24 at 13 sites"}}, "O_on_which_no_minimum_was_kept": {"In2GaZn": 1, "In2Ga": 1}, "cell's_gap_eV": {"r²SCAN": 1.07, "HSE06": 2.12, "DD-PBE0": 2.9, "HISS": 3.01, "HSE06, relaxed": 2.19}, "lowest_at_charge_+1": [{"site": "O 149 (In2Ga)", "its_metals_in_the_perfect_film_(and_how_many_O_each_has)": "Ga at 1.90 Å (4 O), In at 2.14 Å (6 O), In at 2.15 Å (6 O)", "hydrogen_is": "a hydroxyl", "hydrogen": [{"nearest_O_Å": 0.97, "next_O_Å": 2.17, "between_those_O_Å": 2.72, "nearest_O's_metals": "Ga at 2.16 Å (5 O), In at 2.22 Å (6 O), In at 2.36 Å (6 O)", "Bader_charge_e": 0.57}], "H's_wavenumbers_cm⁻¹": [3682, 948, 747], "film's_change": {"furthest_move": "Ga by 0.34 Å"}, "atoms_within_3.5_Å_xyz": "H 0.00 0.00 0.00; O 0.25 0.74 -0.57; O 0.13 -1.94 -0.96; O 1.62 0.31 1.67; Ga 1.19 1.97 0.94; In 1.48 -0.73 -1.94; In -1.51 2.08 -0.33; O -2.38 0.64 1.23; In -1.75 -1.41 -1.82; Zn 0.61 -2.75 0.71; O -0.48 2.55 1.52; O -2.55 0.63 -1.52; O -0.57 -2.48 2.14; O -2.75 -1.94 0.00; In -2.33 -1.40 2.07; O 2.14 2.64 -0.47; O 3.32 -0.46 -0.75", "formation_energy_eV": {"r²SCAN": -1.49, "HSE06": -1.35, "DD-PBE0": -1.02, "HISS": -1.03, "HSE06, relaxed": -1.3}}, {"site": "O 149 (In2Ga)", "its_metals_in_the_perfect_film_(and_how_many_O_each_has)": "Ga at 1.90 Å (4 O), In at 2.14 Å (6 O), In at 2.15 Å (6 O)", "hydrogen_is": "a hydroxyl", "hydrogen": [{"nearest_O_Å": 0.977, "next_O_Å": 2.12, "between_those_O_Å": 3.0, "nearest_O's_metals": "In at 2.23 Å (6 O), In at 2.27 Å (6 O), In at 2.44 Å (7 O)", "Bader_charge_e": 0.57}], "H's_wavenumbers_cm⁻¹": [3532, 1119, 666], "film's_change": {"furthest_move": "O by 0.76 Å", "move_over_0.5_Å": "1 O, 1 Zn and 1 Ga", "bonds_broken": "1 Ga–O and 1 Zn–O", "bonds_made": "1 In–O and 1 Zn–O"}, "atoms_within_3.5_Å_xyz": "H 0.00 0.00 0.00; O 0.04 -0.58 0.78; O -0.72 0.42 -1.95; O -0.26 2.28 0.61; In -1.38 0.83 1.84; Zn 0.76 -0.77 -2.28; In 1.67 -1.99 0.19; O -2.59 -0.51 0.65; O 2.43 -0.57 -1.17; O 0.20 -2.48 -1.41; In -1.47 -2.46 0.37; O 2.10 1.18 1.59; In -2.70 -0.01 -1.42; Ga 1.59 2.63 0.40; Zn -0.11 2.16 -2.38; O 0.34 -3.24 1.15", "formation_energy_eV": {"r²SCAN": -1.43, "HSE06": -1.31, "DD-PBE0": -0.99, "HISS": -1.04, "HSE06, relaxed": -1.27}}, {"site": "O 137 (In4)", "its_metals_in_the_perfect_film_(and_how_many_O_each_has)": "In at 2.10 Å (5 O), In at 2.16 Å (6 O), In at 2.23 Å (6 O), In at 2.35 Å (6 O)", "hydrogen_is": "a hydroxyl", "hydrogen": [{"nearest_O_Å": 0.966, "next_O_Å": 2.5, "between_those_O_Å": 3.36, "nearest_O's_metals": "In at 2.10 Å (6 O), Ga at 2.23 Å (5 O)", "Bader_charge_e": 0.57}], "H's_wavenumbers_cm⁻¹": [3752, 804, 584], "film's_change": {"furthest_move": "O by 2.63 Å", "move_over_0.5_Å": "4 O", "bonds_broken": "4 In–O, 1 Ga–O and 2 Zn–O", "bonds_made": "2 In–O"}, "atoms_within_3.5_Å_xyz": "H 0.00 0.00 0.00; O -0.85 -0.36 -0.28; O 2.45 0.21 -0.41; In -1.95 1.00 -1.44; O 0.82 -2.11 -1.61; O 0.41 1.44 -2.36; Ga -1.03 -1.96 -1.82; In 1.78 -0.27 -2.36; O -1.18 2.10 1.89; O 1.86 -2.16 1.27; O 1.35 2.86 0.58; In 0.36 -3.21 0.28; Ga 2.86 1.90 0.15; Ga 3.18 -1.36 0.31; O -1.60 -3.06 -0.42", "formation_energy_eV": {"r²SCAN": -1.28, "HSE06": -1.05, "DD-PBE0": -0.7, "HISS": -0.55, "HSE06, relaxed": -1.02}}], "lowest_H⁻_at_charge_−1,_from_152_starts": [{"hydrogen_is": "H on metal", "hydrogen": [{"nearest_O_Å": 2.862, "its_metals": "In at 1.79 Å (5 O)", "Bader_charge_e": -0.42}], "H's_wavenumbers_cm⁻¹": [1532, 590, 524], "film's_change": {"furthest_move": "In by 0.37 Å"}, "atoms_within_3.5_Å_xyz": "H 0.00 0.00 0.00; In -0.74 0.91 -1.35; Ga 0.17 -2.05 -1.97; O 0.06 2.16 1.88; O -1.15 -0.96 -2.50; O 1.09 1.14 -2.47; O -2.79 0.43 -0.85; O -0.36 -2.90 -0.40; O -2.40 -0.68 1.75; O 1.96 -1.86 -1.59; O -0.51 2.99 -0.85; In -1.14 0.70 2.87", "formation_energy_eV": {"r²SCAN": 1.11, "HSE06": 1.01, "DD-PBE0": 0.67, "HISS": 0.65, "HSE06, relaxed": 0.97}}, {"hydrogen_is": "H on metal", "hydrogen": [{"nearest_O_Å": 2.412, "its_metals": "In at 1.76 Å (4 O), In at 2.00 Å (4 O)", "Bader_charge_e": -0.41}], "H's_wavenumbers_cm⁻¹": [1811, 656, 472], "film's_change": {"furthest_move": "O by 2.09 Å", "move_over_0.5_Å": "2 O, 2 In and 1 Zn", "bonds_broken": "3 In–O, 1 Ga–O and 1 Zn–O", "bonds_made": "1 In–O and 1 Zn–O"}, "atoms_within_3.5_Å_xyz": "H 0.00 0.00 0.00; In 1.35 -1.08 0.32; In -1.63 0.50 -1.05; O -1.37 1.94 0.42; O -0.63 -0.38 -2.61; O 2.40 -0.44 -1.52; O -2.73 -1.06 -0.15; O 0.53 -3.02 0.14; O -1.53 -1.32 2.37; O 1.83 2.56 0.04; O 3.13 -0.11 1.02; Zn 3.03 1.23 -0.58; O 1.53 -1.76 2.38; O 1.26 1.33 2.92; In -1.41 -2.98 1.06", "formation_energy_eV": {"r²SCAN": 1.11, "HSE06": 0.83, "DD-PBE0": 0.47, "HISS": 0.25, "HSE06, relaxed": 0.8}}], "level_(+1/−1)_with_H⁻_alone_at_−1,_from_the_conduction_edge_eV": {"r²SCAN": 1.3, "HSE06": 1.09, "DD-PBE0": 0.75, "HISS": 0.65, "HSE06, relaxed": 1.05}, "methods_agree_on_its_sign": true, "lowest_hydroxyls_beside_two_trapped_electrons_at_charge_−1,_from_392_starts": [{"hydrogen_is": "a hydroxyl", "hydrogen": [{"nearest_O_Å": 0.967, "next_O_Å": 2.94, "between_those_O_Å": 3.87, "nearest_O's_metals": "In at 2.20 Å (6 O), In at 2.23 Å (6 O)", "Bader_charge_e": 0.55}], "trapped_electrons": {"of_the_highest_filled_level": "In with 5 O has 22% (and gains 0.64 e), In with 4 O has 6% (and gains 0.17 e)", "closest_of_those_metals": "In–In at 3.29 Å, against 3.45 in the perfect film"}, "H's_wavenumbers_cm⁻¹": [3728, 805, 513], "film's_change": {"furthest_move": "O by 2.32 Å", "move_over_0.5_Å": "1 O", "bonds_broken": "2 In–O", "bonds_made": "1 In–O"}, "atoms_within_3.5_Å_xyz": "H 0.00 0.00 0.00; O -0.38 -0.69 0.56; In 0.99 -1.13 2.27; In -2.27 -0.24 1.59; O 1.64 2.26 -0.91; In 0.37 2.71 1.23; O 0.70 1.00 2.77; O -1.41 2.14 -1.98; O 2.09 -2.68 -0.27; O 2.97 -0.61 1.73", "formation_energy_eV": {"r²SCAN": 0.25, "HSE06": 0.17, "DD-PBE0": -0.1, "HISS": 0.15, "HSE06, relaxed": 0.06}, "notes": ["Here, in r²SCAN, HSE06 and HISS, the highest filled level lies over the conduction edge or within 0.3 eV of it, so in a larger cell the band may take its electrons.", "It was relaxed from a minimum that the search at a single site met, and then tested and converged like the others.", "The film doesn't go back once this form is undone, but in r²SCAN stays 0.69 eV over where it began, which could hide a gain of its own."]}, {"hydrogen_is": "a hydroxyl", "hydrogen": [{"nearest_O_Å": 0.968, "next_O_Å": 2.77, "between_those_O_Å": 3.7, "nearest_O's_metals": "In at 2.25 Å (6 O), In at 2.37 Å (6 O)", "Bader_charge_e": 0.54}], "trapped_electrons": {"of_the_highest_filled_level": "In with 5 O has 23% (and gains 0.67 e), In with 4 O has 6% (and gains 0.16 e)", "closest_of_those_metals": "In–In at 3.35 Å, against 3.45 in the perfect film"}, "H's_wavenumbers_cm⁻¹": [3701, 928, 415], "film's_change": {"furthest_move": "O by 1.94 Å", "move_over_0.5_Å": "1 O", "bonds_broken": "2 In–O", "bonds_made": "1 In–O"}, "atoms_within_3.5_Å_xyz": "H 0.00 0.00 0.00; O -0.82 -0.50 -0.08; In -1.90 -0.48 1.89; In -1.49 0.04 -2.29; O 1.96 1.92 -0.39; O -1.14 2.01 -1.64; In 0.76 2.33 1.74; In 0.84 2.24 -2.22; O 0.37 0.22 -3.29; In -2.09 2.71 0.02", "formation_energy_eV": {"r²SCAN": 0.5, "HSE06": 0.45, "DD-PBE0": 0.18, "HISS": 0.48, "HSE06, relaxed": 0.33}, "notes": ["Here, in r²SCAN, HSE06 and HISS, the highest filled level lies over the conduction edge or within 0.3 eV of it, so in a larger cell the band may take its electrons."]}, {"hydrogen_is": "a hydroxyl", "hydrogen": [{"nearest_O_Å": 0.973, "next_O_Å": 2.31, "between_those_O_Å": 3.12, "nearest_O's_metals": "Ga at 2.09 Å (5 O), In at 2.27 Å (6 O), In at 2.45 Å (6 O)", "Bader_charge_e": 0.6}], "trapped_electrons": {"of_the_highest_filled_level": "In with 3 O has 31% (and gains 0.90 e), In with 5 O has 7% (and gains 0.17 e)", "closest_of_those_metals": "In–In at 2.99 Å, against 4.53 in the perfect film"}, "H's_wavenumbers_cm⁻¹": [3620, 912, 667], "film's_change": {"furthest_move": "In by 2.20 Å", "move_over_0.5_Å": "2 In and 1 O", "bonds_broken": "4 In–O"}, "atoms_within_3.5_Å_xyz": "H 0.00 0.00 0.00; O 0.16 -0.51 0.81; O -1.55 1.45 -0.90; O 1.26 -0.38 -2.07; O 1.76 1.88 0.27; Ga -0.68 0.19 2.59; In -1.24 -2.30 0.85; In 2.39 0.29 1.47; In -0.16 2.87 0.12; Ga 0.49 -2.03 -2.19; O -1.00 -2.58 -1.26; O -2.20 1.06 2.01; O 0.90 1.15 2.85; O -3.07 -1.16 0.08; Ga -1.07 1.98 -2.61; O -0.85 -1.69 2.91; In -3.31 1.04 0.22", "formation_energy_eV": {"r²SCAN": 0.79, "HSE06": 0.62, "DD-PBE0": 0.31, "HISS": 0.47, "HSE06, relaxed": 0.56}, "notes": ["Here, in r²SCAN, the highest filled level lies over the conduction edge or within 0.3 eV of it, so in a larger cell the band may take its electrons.", "The film doesn't go back once this form is undone, but in r²SCAN stays 0.37 eV over where it began, which could hide a gain of its own."]}, {"hydrogen_is": "a hydroxyl", "hydrogen": [{"nearest_O_Å": 0.986, "next_O_Å": 1.91, "between_those_O_Å": 2.85, "nearest_O's_metals": "Zn at 2.12 Å (4 O), In at 2.20 Å (5 O), In at 2.27 Å (4 O)", "Bader_charge_e": 0.6}], "trapped_electrons": {"of_the_highest_filled_level": "In with 4 O has 22% (and gains 0.70 e), Zn with 4 O has 9% (and gains 0.19 e)", "closest_of_those_metals": "In–Zn at 2.63 Å, against 3.28 in the perfect film"}, "H's_wavenumbers_cm⁻¹": [3334, 996, 892], "film's_change": {"furthest_move": "In by 1.41 Å", "move_over_0.5_Å": "1 In and 1 O", "bonds_broken": "2 In–O and 1 Zn–O", "bonds_made": "1 In–O"}, "atoms_within_3.5_Å_xyz": "H 0.00 0.00 0.00; O 0.67 0.62 -0.38; O -1.25 -0.69 1.26; In 1.51 1.23 1.63; Zn -0.17 2.47 -0.97; In -2.28 1.17 0.97; O -0.49 2.18 1.59; O -1.94 1.66 -1.08; In 2.54 -0.18 -1.22; Zn -2.26 -0.11 -2.11; In -1.72 -2.57 0.34; O -0.25 -2.87 -1.20; O 3.01 -0.94 0.59", "formation_energy_eV": {"r²SCAN": 0.76, "HSE06": 0.74, "DD-PBE0": 0.44, "HISS": 0.64, "HSE06, relaxed": 0.66}, "notes": ["Here, in r²SCAN and HSE06, the highest filled level lies over the conduction edge or within 0.3 eV of it, so in a larger cell the band may take its electrons."]}], "that_level_with_the_lower_of_H⁻_and_a_hydroxyl_beside_two_trapped_electrons_eV": {"r²SCAN": 0.87, "HSE06": 0.76, "DD-PBE0": 0.46, "HISS": 0.6, "HSE06, relaxed": 0.68}, "methods_agree_on_that_one's_sign": true, "note_on_it": "In r²SCAN, HSE06 and HISS it rests on a shallow trap, whose electrons the band may take in a larger cell.", "notes": ["The defect was undone at 101 minima of charge +1, and the film gained under 0.05 eV at each."], "run_times": ["rough r²SCAN relaxations of a search, in our DFT code, 182 runs (168 to 169 atoms): 102 to 2,925 s each on 4 vCPUs (AMD EPYC, Intel Xeon).", "r²SCAN single points at the search's sites, with the search for lower states, in our DFT code, 4 runs (169 atoms): 81 to 112 s each on one H200.", "r²SCAN single points at the search's sites, with the search for lower states, in our DFT code (169 atoms): 14 s on one H100.", "r²SCAN relaxation and single point, in our DFT code, 9 runs (168 to 169 atoms): 16 to 20 s each on one H200.", "single points in HSE06, DD-PBE0, HISS, with the search for lower states, in our DFT code, 21 runs (168 to 169 atoms): 38 to 75 s each on one H200.", "HSE06 relaxation and single point, in our DFT code, 9 runs (168 to 169 atoms): 23 to 33 s each on one H200.", "single points in r²SCAN, HSE06, DD-PBE0, HISS, with the search for lower states, in our DFT code (168 atoms): 138 s on one H200.", "single points in HSE06, with the search for lower states, in our DFT code (168 atoms): 41 s on one H200.", "the whole cell's rough r²SCAN force constants, by finite differences, in our DFT code, 18 runs (169 atoms): 134 to 199 s each on one H200.", "r²SCAN saddle search and single point, in our DFT code, 12 runs (169 atoms): 13 to 23 s each on one H200.", "HSE06 saddle search and single point, in our DFT code, 12 runs (169 atoms): 29 to 42 s each on one H200.", "the molecule H₂ in each method, in our DFT code (2 atoms): 46 s on one H200.", "r²SCAN relaxation and single point, in our DFT code, 8 runs (168 to 169 atoms): 175 to 569 s each on 8 vCPUs (AMD EPYC, AMD EPYC 9755, Intel Xeon).", "single points in HSE06, DD-PBE0, HISS, with the search for lower states, in our DFT code, 15 runs (169 atoms): 39 to 62 s each on one H100.", "HSE06 relaxation and single point, in our DFT code, 6 runs (169 atoms): 25 to 27 s each on one H100.", "the whole cell's rough r²SCAN force constants, by finite differences, in our DFT code, 11 runs (169 atoms): 137 to 176 s each on one H100.", "r²SCAN saddle search and single point, in our DFT code, 9 runs (169 atoms): 216 to 966 s each on 8 vCPUs (AMD EPYC, Intel Xeon).", "HSE06 saddle search and single point, in our DFT code, 9 runs (169 atoms): 30 to 89 s each on one H100.", "r²SCAN force constants by finite differences, in our DFT code, 8 runs (169 atoms): 12 to 18 s each on one H200.", "r²SCAN force constants by finite differences, in our DFT code, 6 runs (169 atoms): 344 to 601 s each on 8 vCPUs (AMD EPYC, AMD EPYC 9755, Intel Xeon)."]}